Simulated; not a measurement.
{"formula": "Al2S3", "space_group": "I4_1/amd", "property": "effective masses", "method": {"name": "r²SCAN without spin–orbit coupling or phonons, as the bare bands' conductivity masses, averaged over each edge's carriers at 300 K", "program": "The DFT code and BoltzTraP2 26.3.1", "known_error": "In our tests against HSE06 with spin–orbit coupling, r²SCAN's mean masses were 8% off for the electrons of 12 semiconductors and 13% off for the holes of nine, which were mostly too light."}, "notes": ["A carrier's mass is the harmonic mean over directions.", "The distance to the next band is the least at one k-point, among the states within 0.1 eV of the edge.", "Values are capped at 50 mₑ. A heavier mass is only rough, and the interpolation's noise can make it far too light.", "The calculated cell is nearly 3 copies of a smaller one. That folds the bands, so the next band can be the same one, brought from another wavevector.", "The remaining notes are on the crystal's structure and ground state.", "The gap in r²SCAN is typically 20 to 30% too narrow, by our tests."], "values": {"electron_mass_mₑ": 0.4, "electron_masses_by_direction_mₑ": {"in the ab plane": 0.34, "along c": 0.63}, "electron_density_of_states_mass_mₑ": 0.42, "effective_density_of_conduction_states_at_300_K_per_cm3": 6.9e+18, "distance_to_the_next_conduction_band_eV": 0.06, "hole_mass_mₑ": 1.2, "hole_masses_by_direction_mₑ": {"in the ab plane": 0.8, "along c": "over 50"}, "hole_density_of_states_mass_mₑ": 4.3, "effective_density_of_valence_states_at_300_K_per_cm3": 2.2e+20, "distance_to_the_next_valence_band_eV": 0.0}, "structure": {"origin_choice": 2, "cell": {"a": 7.05, "c": 29.953}, "sites": [["Al", "8c", 0, 0, 0], ["Al", "8e", 0, 0.25, 0.2047], ["Al", "16h", 0, 0.0206, 0.6683], ["S", "16h", 0, 0.0073, 0.7496], ["S", "16h", 0, 0.013, 0.078], ["S", "16h", 0, 0.0192, 0.4131]], "relaxed_in": "r²SCAN", "starting_structure": "a calculated one from the Materials Project"}, "ground_state": {"method": "r²SCAN", "program": "dft", "energy_above_hull_meV_per_atom": 0, "magnetic_order": "none"}, "notes_on_the_results": {"notes": ["Holes: 0.80 mₑ in the ab plane and 450 along c, with a harmonic mean of 1.20. Their density-of-states mass, with all bands and valleys, is 4.30 mₑ. At the edge's own wavevector, the next band lies 0.49 eV lower. Among the states within 0.1 eV of the edge, that vertical distance falls to zero."]}, "run_times": {"this_property": ["r²SCAN single point with band energies, 6 runs (40 atoms, 25 k-points): from 22 s (bands at 14 k-points) to 2.5 min (bands at 320 k-points) on 16 vCPUs (AMD EPYC), summing to 8.9 min.", "r²SCAN single point with band energies (40 atoms, 25 k-points, bands at 1 k-point): 30 s on 4 vCPUs (Intel Xeon).", "BoltzTraP2, band interpolation and Boltzmann transport (40 atoms, 7 bands, 394 irreducible k-points): 5 s on 4 vCPUs (Intel Xeon).", "Together these used 2.4 vCPU-hours."]}}